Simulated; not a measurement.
{"material": "amorphous SiO₂/largely crystalline HfO₂ with an oxide layer of 75% Ti and 25% Tc", "family": "dipole layers between amorphous silica and largely crystalline hafnia", "design": {"dopant": "Tc", "codopant": "Ti", "share": 75}, "added_cations_1e14_per_cm2": {"Tc": 1.81, "Ti": 5.44}, "method": "Learned potentials made this structure. NEP89 quenched the two films, and PET-MAD relaxed them, and then, with every mass set to 25 u, melted the middle of the stack at 5000 K, held it at 3200 K for 4.5 ps, cooled it to 1400 K in 9 ps and then to 100 K, and relaxed it. r²SCAN at 500 eV (PAW, Γ point, dipole correction) then relaxed it for up to 12 steps, towards 0.12 eV/Å. Atoms tagged 0 stayed where the potentials put them, and those tagged 2 moved as one body. The undoped stacks' and crystalline oxides' values were calculated beforehand in the DFT code, with the same PAW files. A threshold shift is the vacuum step of a blank, which is the same stack with a layer of HfO₂, less this stack's. In trials with Tc alone, no chain of bonds joined the silica to the hafnia in 8 of 11 cells. The shift of such a cell is that of two separate faces with the oxide between them, and not of a bonded gate stack.", "check_against_measurements": "This method missed its check: for six elements, differences between mean shifts were 0.32 V off, where 0.25 was allowed and predicting no change gives 0.44. That supports a large change's direction, and not its size. The other quantities are unchecked. No measured shift was compared for Tc. Measured with Ti alone, in other stacks: about +0.25 V for 1 nm of its oxide (Maeng et al., Applied Physics Letters 96, 082905, 2010).", "limits": "There is no silicon channel, gate metal or fixed charge, and the layer was put at the interface by hand. The potentials have no explicit long-range electrostatics. PET-MAD's energies favour large dipoles more than r²SCAN's do, so it probably exaggerates differences between layers. The slab's free faces can set its gap. The melt's height is fixed by an assumed volume for each oxide, which the added thickness mostly repeats.", "note": "This is one small glass. Its step scatters from glass to glass by 0.6 to 1.2 V, depending on the layer, so only the mean of many is a prediction. A state's shares are as the DFT code divides it among the atoms, and another division would give other shares.", "zero_of_the_shifts": "The blank only adds HfO₂ to HfO₂, which should shift nothing, yet its vacuum step lies 0.26 ± 0.05 V from that of the stack with no layer, for an unknown cause. So the zero of these shifts is unsure by about that much, and those from the blank were mostly more negative than the measured ones.", "threshold_shift_of_all_cells_V": {"mean": -0.349, "standard_error": 0.079, "cells": 114, "mean_from_the_stack_with_no_layer": -0.101}, "r2SCAN": {"vacuum_step_hafnia_less_silica_eV": -0.191, "slab_gap_eV": 1.012, "highest_filled_state_shares": {"Si": 0.0, "O": 0.95, "Hf": 0.05, "Ti": 0.0, "Tc": 0.0}, "lowest_empty_state_shares": {"Si": 0.0, "O": 0.46, "Hf": 0.01, "Ti": 0.04, "Tc": 0.5}, "threshold_shift_V": -1.675, "largest_force_left_eV_per_angstrom": 0.483, "dopants": {"Tc": {"effective_coordination_number": 3.96, "oxygen_bond_angstrom": 1.729, "share_of_its_oxygens_on_Si": 0.0, "share_of_its_oxygens_on_Hf": 0.5}, "Ti": {"effective_coordination_number": 4.16, "oxygen_bond_angstrom": 1.862, "share_of_its_oxygens_on_Si": 0.17, "share_of_its_oxygens_on_Hf": 0.61}}, "Si_O_Si_bridges": 45, "oxygens_on_one_Si": 6, "O_O_bonds": 0}, "structure_from_the_learned_potentials": {"cell_angstrom": [10.5, 10.5, 30.0], "elements": "Si O O O O Si O Si O O O O O O O O Si O O O O Si Si O Si Si Si Si O O O O O O O O O Si O O O Si Si O O O Si O Si Si Si Si O O Si O O O O O O O Si Si O O Si Si O Si O O O O O O O Hf O O O O O O Hf Hf Hf Hf Hf Hf Hf O O Hf Hf Hf Hf Hf Hf Hf Hf Hf Hf O O O O O Hf O O O Hf O O Hf O O O O O O O O O O O O O Hf O O Hf O O O O O Hf O O O O O O Ti O O Ti O O Ti O Tc O Ti O Tc O O O O O Ti O O Ti O O O O", "tags": "000001100110010111111111100010001000000110111110011101001001010011111110221112121112121112222121111112212212211121221112221222122211222211122112111111111111111111111111111", "positions_angstrom": [[9.438, 1.567, 7.43], [3.667, 6.087, 7.59], [10.252, 8.343, 5.81], [7.912, 2.169, 7.583], [0.241, 3.894, 8.711], [0.474, 7.999, 12.101], [7.251, 1.231, 18.794], [0.986, 3.529, 7.338], [6.335, 0.138, 7.345], [6.164, 10.317, 16.169], [5.101, 1.168, 11.386], [3.45, 8.221, 9.113], [4.907, 9.695, 5.453], [9.101, 1.097, 11.231], [9.073, 8.654, 8.309], [7.729, 2.415, 12.945], [1.823, 5.471, 11.924], [6.982, 10.34, 12.418], [1.024, 5.346, 10.511], [2.56, 1.13, 12.228], [1.819, 8.935, 12.206], [6.308, 7.674, 10.619], [5.622, 10.186, 11.576], [8.006, 8.256, 14.664], [10.149, 4.911, 9.765], [6.342, 1.71, 7.7], [2.511, 9.424, 8.523], [1.383, 8.343, 6.013], [0.947, 2.329, 10.794], [2.467, 2.821, 7.46], [5.47, 8.047, 7.393], [5.261, 2.635, 6.884], [8.906, 0.617, 16.614], [9.355, 0.16, 6.65], [1.267, 4.969, 6.664], [10.402, 2.577, 6.574], [9.43, 6.233, 9.05], [3.481, 10.419, 5.865], [10.253, 1.352, 8.824], [2.303, 10.239, 9.953], [5.515, 6.697, 9.583], [2.72, 5.62, 6.343], [2.322, 2.61, 11.529], [9.256, 3.685, 10.487], [5.841, 2.027, 9.186], [5.904, 9.24, 10.3], [8.219, 0.92, 12.618], [7.583, 8.795, 6.064], [6.082, 9.27, 6.529], [5.14, 2.527, 10.528], [2.668, 10.156, 11.558], [9.234, 7.727, 9.606], [2.229, 6.995, 5.579], [8.987, 0.273, 13.874], [9.071, 9.065, 6.72], [2.196, 9.582, 5.294], [3.246, 6.263, 11.917], [1.453, 8.596, 7.619], [3.56, 4.339, 5.677], [7.909, 7.641, 10.512], [3.37, 10.364, 7.505], [10.492, 8.117, 10.546], [4.518, 7.212, 8.402], [3.714, 2.834, 6.363], [9.828, 8.578, 13.002], [7.467, 5.116, 12.922], [9.291, 9.234, 14.38], [6.765, 3.69, 12.675], [2.088, 3.938, 12.466], [9.947, 2.145, 10.292], [3.57, 2.963, 10.527], [3.457, 1.497, 5.434], [0.148, 9.888, 22.679], [3.652, 2.114, 22.887], [6.623, 5.354, 15.509], [3.393, 3.097, 19.018], [9.082, 0.954, 21.044], [7.151, 0.641, 24.268], [5.415, 6.058, 21.108], [7.147, 9.887, 22.681], [3.265, 6.41, 19.806], [9.219, 8.622, 20.837], [5.482, 3.384, 21.004], [5.399, 7.048, 24.699], [7.055, 4.956, 20.652], [3.65, 0.64, 24.266], [5.482, 2.559, 18.994], [0.09, 10.121, 20.535], [6.929, 6.765, 13.94], [1.899, 8.479, 23.164], [8.9, 3.232, 23.183], [8.898, 4.606, 24.653], [1.901, 1.791, 24.703], [5.13, 7.332, 19.518], [5.4, 8.478, 23.163], [9.117, 7.419, 19.279], [3.648, 10.112, 20.608], [3.78, 4.61, 20.547], [1.594, 2.155, 18.707], [6.685, 5.258, 17.601], [1.923, 7.661, 18.978], [7.149, 5.898, 24.278], [3.649, 5.898, 24.277], [3.56, 8.971, 18.821], [8.899, 7.047, 24.699], [5.398, 9.852, 24.63], [7.104, 6.666, 19.124], [1.897, 4.606, 24.652], [5.4, 3.23, 23.184], [0.379, 8.948, 18.655], [9.098, 3.338, 16.078], [10.332, 5.543, 15.106], [0.149, 5.897, 24.276], [8.487, 8.888, 17.963], [3.647, 4.638, 22.698], [0.15, 0.641, 24.267], [5.117, 8.695, 20.972], [4.834, 1.0, 20.068], [0.426, 6.33, 19.422], [0.148, 4.639, 22.697], [5.399, 4.606, 24.652], [7.15, 4.64, 22.697], [1.834, 8.766, 20.94], [0.15, 2.116, 22.888], [8.902, 9.851, 24.632], [1.898, 7.047, 24.697], [5.275, 4.811, 18.989], [3.65, 7.362, 22.882], [0.148, 7.361, 22.88], [8.9, 8.477, 23.164], [8.839, 5.964, 20.747], [1.892, 0.808, 20.173], [1.901, 3.23, 23.183], [8.9, 1.79, 24.705], [7.149, 7.361, 22.881], [7.151, 2.116, 22.889], [1.391, 0.915, 17.132], [8.804, 3.489, 21.094], [10.48, 4.697, 20.622], [5.402, 1.791, 24.706], [1.9, 9.853, 24.632], [1.872, 3.916, 21.016], [2.288, 7.002, 17.135], [3.645, 9.886, 22.679], [4.158, 9.526, 12.155], [3.84, 7.583, 13.082], [0.782, 6.505, 12.643], [2.719, 7.422, 14.363], [3.657, 6.772, 16.02], [5.738, 3.318, 16.927], [8.912, 5.7, 17.538], [5.233, 4.075, 15.364], [10.422, 3.224, 19.231], [4.769, 9.882, 17.193], [5.5, 3.456, 13.696], [8.816, 2.049, 19.704], [5.942, 9.207, 18.359], [10.03, 4.668, 16.502], [10.08, 0.823, 18.871], [4.241, 0.962, 17.566], [5.085, 7.229, 14.481], [6.096, 3.636, 11.188], [5.109, 6.769, 17.316], [7.598, 10.373, 17.55], [3.739, 9.034, 16.151], [7.437, 3.735, 18.984], [10.469, 10.277, 17.158], [5.932, 7.408, 12.175], [3.714, 4.977, 15.571], [1.04, 4.094, 17.107], [10.38, 9.266, 15.575]]}, "structure_after_r2SCAN": {"cell_angstrom": [10.5, 10.5, 30.0], "elements": "Si O O O O Si O Si O O O O O O O O Si O O O O Si Si O Si Si Si Si O O O O O O O O O Si O O O Si Si O O O Si O Si Si Si Si O O Si O O O O O O O Si Si O O Si Si O Si O O O O O O O Hf O O O O O O Hf Hf Hf Hf Hf Hf Hf O O Hf Hf Hf Hf Hf Hf Hf Hf Hf Hf O O O O O Hf O O O Hf O O Hf O O O O O O O O O O O O O Hf O O Hf O O O O O Hf O O O O O O Ti O O Ti O O Ti O Tc O Ti O Tc O O O O O Ti O O Ti O O O O", "tags": "000001100110010111111111100010001000000110111110011101001001010011111110221112121112121112222121111112212212211121221112221222122211222211122112111111111111111111111111111", "positions_angstrom": [[9.438, 1.567, 7.43], [3.667, 6.087, 7.59], [10.252, 8.343, 5.81], [7.912, 2.169, 7.583], [0.241, 3.894, 8.711], [0.349, 8.029, 12.205], [6.441, 1.67, 18.763], [0.986, 3.529, 7.338], [6.335, 0.138, 7.345], [5.424, 10.611, 16.193], [4.887, 1.106, 11.209], [3.45, 8.221, 9.113], [4.907, 9.695, 5.453], [8.849, 1.203, 11.157], [9.073, 8.654, 8.309], [7.415, 2.48, 12.959], [1.734, 5.495, 11.968], [6.806, 10.416, 12.364], [0.972, 5.358, 10.536], [2.45, 1.146, 12.228], [1.7, 8.969, 12.152], [6.229, 7.661, 10.63], [5.486, 10.173, 11.502], [7.667, 8.526, 14.545], [10.122, 4.913, 9.753], [6.342, 1.71, 7.7], [2.511, 9.424, 8.523], [1.383, 8.343, 6.013], [0.768, 2.328, 10.895], [2.467, 2.821, 7.46], [5.47, 8.047, 7.393], [5.261, 2.635, 6.884], [8.181, 0.946, 16.57], [9.355, 0.16, 6.65], [1.267, 4.969, 6.664], [10.402, 2.577, 6.574], [9.43, 6.233, 9.05], [3.481, 10.419, 5.865], [10.253, 1.352, 8.824], [2.245, 10.255, 9.918], [5.466, 6.66, 9.592], [2.72, 5.62, 6.343], [2.191, 2.621, 11.525], [9.161, 3.724, 10.412], [5.83, 2.101, 9.176], [5.82, 9.215, 10.251], [7.995, 1.038, 12.561], [7.583, 8.795, 6.064], [6.082, 9.27, 6.529], [4.966, 2.524, 10.463], [2.557, 10.189, 11.53], [9.17, 7.717, 9.614], [2.229, 6.995, 5.579], [8.851, 0.407, 13.759], [9.071, 9.065, 6.72], [2.196, 9.582, 5.294], [3.141, 6.298, 12.044], [1.453, 8.596, 7.619], [3.56, 4.339, 5.677], [7.818, 7.609, 10.463], [3.37, 10.364, 7.505], [10.319, 8.148, 10.662], [4.518, 7.212, 8.402], [3.714, 2.834, 6.363], [9.839, 8.619, 13.246], [7.047, 5.153, 13.037], [9.026, 9.406, 14.405], [6.381, 3.723, 12.782], [2.014, 3.949, 12.473], [9.818, 2.173, 10.268], [3.378, 2.926, 10.43], [3.457, 1.497, 5.434], [-0.71, 10.335, 22.725], [2.794, 2.561, 22.933], [6.013, 5.595, 15.594], [2.556, 3.524, 19.058], [8.234, 1.413, 21.068], [6.292, 1.089, 24.313], [4.55, 6.479, 21.156], [6.288, 10.334, 22.726], [2.412, 6.848, 19.847], [8.357, 9.07, 20.88], [4.63, 3.818, 21.037], [4.54, 7.495, 24.744], [6.212, 5.392, 20.72], [2.792, 1.087, 24.312], [4.629, 2.958, 19.047], [-0.763, 10.549, 20.591], [6.685, 6.88, 14.013], [1.041, 8.926, 23.209], [8.041, 3.679, 23.229], [8.039, 5.053, 24.698], [1.042, 2.239, 24.749], [4.295, 7.766, 19.587], [4.541, 8.925, 23.209], [8.259, 7.843, 19.363], [2.785, 10.51, 20.656], [2.933, 5.049, 20.594], [0.776, 2.59, 18.895], [5.813, 5.666, 17.676], [1.087, 8.06, 18.955], [6.29, 6.345, 24.323], [2.79, 6.346, 24.323], [2.727, 9.388, 18.829], [8.04, 7.494, 24.744], [4.539, 10.3, 24.676], [6.254, 7.073, 19.214], [1.039, 5.053, 24.698], [4.542, 3.677, 23.23], [-0.442, 9.391, 18.701], [8.136, 3.686, 16.219], [8.819, 6.021, 14.877], [-0.71, 6.345, 24.322], [7.607, 9.255, 18.002], [2.789, 5.085, 22.744], [-0.708, 1.089, 24.312], [4.261, 9.122, 21.023], [3.949, 1.414, 20.091], [-0.428, 6.767, 19.439], [-0.71, 5.087, 22.742], [4.54, 5.054, 24.697], [6.291, 5.087, 22.743], [0.986, 9.189, 20.958], [-0.709, 2.564, 22.933], [8.044, 10.298, 24.677], [1.04, 7.495, 24.742], [4.383, 5.239, 19.021], [2.791, 7.809, 22.927], [-0.71, 7.808, 22.925], [8.041, 8.924, 23.209], [8.004, 6.398, 20.816], [1.029, 1.244, 20.301], [1.043, 3.678, 23.229], [8.042, 2.237, 24.751], [6.29, 7.808, 22.926], [6.293, 2.563, 22.934], [0.645, 1.422, 17.256], [7.984, 3.929, 21.119], [9.633, 5.133, 20.653], [4.544, 2.238, 24.751], [1.042, 10.3, 24.677], [1.012, 4.313, 21.019], [1.563, 7.333, 17.142], [2.786, 10.334, 22.724], [4.032, 9.535, 12.104], [3.62, 7.742, 13.132], [0.654, 6.503, 12.676], [2.37, 7.766, 14.348], [2.968, 7.145, 16.068], [4.912, 3.69, 16.993], [8.014, 6.146, 17.584], [4.634, 4.34, 15.347], [9.593, 3.716, 19.179], [4.017, 10.26, 17.242], [5.124, 3.484, 13.808], [7.975, 2.493, 19.718], [5.114, 9.682, 18.505], [8.93, 5.167, 16.365], [9.232, 1.244, 18.9], [3.467, 1.35, 17.516], [4.824, 7.521, 14.455], [5.78, 3.642, 11.265], [4.391, 7.216, 17.347], [6.853, 10.784, 17.549], [2.997, 9.374, 16.2], [6.578, 4.168, 19.048], [9.768, 10.738, 17.223], [5.845, 7.475, 12.176], [3.174, 5.377, 15.486], [0.034, 4.879, 16.797], [9.879, 9.57, 15.766]]}, "run_times": ["melt and quench of 2 cells with the learned potential PET-MAD, 64 runs (171 atoms): 2,274 to 5,690 s each on 4 vCPUs (AMD EPYC, Intel Xeon).", "r²SCAN relaxation, 128 runs (171 atoms): 137 to 883 s each on 16 vCPUs (AMD EPYC, Intel Xeon).", "HSE06 single point, 3 runs (171 atoms): 1,009 to 1,162 s each on 16 vCPUs (AMD EPYC)."]}